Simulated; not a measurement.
{"formula": "GeS2", "space_group": "Fdd2", "property": "phonon spectrum", "method": {"name": "harmonic phonons by finite displacements in r²SCAN+rVV10", "program": "The DFT code for the forces and phonopy 4.13 for the dynamical matrices, with our own scripts for the force constants, their interpolation and the sums", "known_error": "In our tests of r²SCAN on insulators without moments, the highest optical frequency at Γ, without any longitudinal shift, was typically 1.3% from the measured one (91 crystals) and the entropy at 298 K 1.2% (62), with nine in ten within about 6 and 4%, but one soft polar mode was 30% too low. Those tests had phonopy's usual interpolation, and not this one, which hasn't been tested against measurement. It's least sure for the softest sound waves, which it can make too stiff or too soft, and so for the displacements, above all in layers, chains or molecules."}, "notes": ["The force constants are from frozen waves at 5 distinct wavevectors, on a superlattice that is at least 13 Å across.", "The LO–TO splitting is from Born charges and ε∞ found by perturbation theory with r²SCAN.", "The optical frequencies at Γ are without the shift of the longitudinal modes.", "The sums over the modes are given whether or not the crystal survives to each temperature, and leave out anharmonicity and thermal expansion.", "An instability between the calculated wavevectors could be missed, as could a weak one to a uniform strain.", "The Debye temperature is that of a Debye spectrum with the same mean frequency, and can lie far from the usual one, which rests on the sound waves.", "Wavevectors q are in the reciprocal axes of the conventional cell. After ≡ comes the shortest equivalent one.", "The remaining notes are on the crystal's structure and ground state.", "The gap in r²SCAN+rVV10 is typically 20 to 30% too narrow, by our tests."], "values": {"has_imaginary_modes": false, "highest_frequency_cm-1": 442, "optical_frequencies_at_gamma_cm-1": [37, 48, 49, 53, 74, 95, 100, 100, 100, 100, 104, 104, 118, 119, 129, 133, 133, 137, 145, 145, 163, 174, 180, 180, 183, 203, 230, 339, 345, 347, 348, 361, 366, 368, 370, 370, 373, 376, 376, 378, 388, 389, 398, 403, 404, 408, 413, 421, 423, 433, 434], "highest_longitudinal_frequency_at_gamma_cm-1": 442, "frequencies_at_zone_boundary_cm-1": {"q = (0, 1, 0)": [17, 17, 38, 38, 52, 52, 73, 73, 82, 82, 101, 101, 103, 103, 114, 114, 120, 120, 123, 123, 147, 147, 160, 160, 175, 175, 187, 187, 220, 220, 340, 340, 354, 354, 363, 363, 368, 368, 373, 373, 376, 376, 390, 390, 399, 399, 404, 404, 415, 415, 422, 422, 436, 436], "q = (1/2, 1/2, 1/2)": [28, 30, 43, 46, 53, 62, 69, 84, 90, 94, 98, 103, 105, 108, 110, 122, 123, 129, 135, 137, 144, 148, 152, 169, 170, 176, 182, 190, 202, 224, 338, 341, 344, 350, 359, 361, 364, 368, 372, 375, 377, 380, 387, 389, 396, 398, 404, 407, 410, 411, 418, 420, 426, 441], "q = (0, 0, 1) ≡ (1, 1, 0)": [36, 36, 52, 52, 57, 57, 90, 90, 94, 94, 100, 100, 103, 103, 120, 120, 134, 134, 135, 135, 144, 144, 162, 162, 170, 170, 189, 189, 212, 212, 341, 341, 342, 342, 355, 355, 365, 365, 378, 378, 381, 381, 398, 398, 405, 405, 408, 408, 409, 409, 413, 413, 423, 423], "q = (1, 0, 0)": [45, 45, 50, 50, 62, 62, 77, 77, 96, 96, 97, 97, 110, 110, 118, 118, 126, 126, 143, 143, 147, 147, 162, 162, 169, 169, 184, 184, 214, 214, 338, 338, 348, 348, 352, 352, 364, 364, 378, 378, 383, 383, 398, 398, 403, 403, 408, 408, 410, 410, 414, 414, 423, 423]}, "dispersion_cm-1": {"(ζ, 0, 0)": {"ζ = 0": [0, 0, 0, 37, 48, 49, 53, 74, 95, 100, 100, 100, 100, 104, 104, 118, 119, 129, 133, 133, 144, 145, 145, 163, 174, 180, 180, 183, 203, 230, 339, 347, 348, 352, 361, 366, 368, 370, 373, 376, 376, 377, 388, 389, 397, 403, 403, 408, 410, 413, 421, 423, 433, 437], "ζ = 1/2*": [30, 33, 41, 45, 54, 56, 76, 78, 92, 94, 98, 100, 103, 109, 111, 122, 124, 128, 132, 141, 146, 146, 152, 157, 173, 174, 179, 193, 199, 227, 340, 342, 348, 350, 356, 361, 362, 367, 376, 377, 380, 381, 393, 399, 400, 401, 402, 408, 410, 410, 419, 424, 424, 430], "ζ = 1": [45, 45, 50, 50, 62, 62, 77, 77, 96, 96, 97, 97, 110, 110, 118, 118, 126, 126, 143, 143, 147, 147, 162, 162, 169, 169, 184, 184, 214, 214, 338, 338, 348, 348, 352, 352, 364, 364, 378, 378, 383, 383, 398, 398, 403, 403, 408, 408, 410, 410, 414, 414, 423, 423]}, "(0, ζ, 0)": {"ζ = 0": [0, 0, 0, 37, 48, 49, 53, 74, 95, 100, 100, 100, 100, 104, 104, 118, 119, 129, 133, 134, 137, 145, 154, 163, 174, 180, 180, 192, 203, 230, 339, 345, 347, 351, 361, 368, 370, 370, 373, 375, 376, 376, 388, 389, 398, 399, 404, 408, 413, 413, 421, 430, 433, 434], "ζ = 1/2*": [11, 16, 33, 35, 46, 51, 56, 76, 89, 94, 98, 102, 103, 105, 106, 116, 119, 124, 125, 130, 143, 147, 155, 163, 174, 177, 182, 191, 209, 227, 339, 342, 350, 353, 362, 367, 367, 371, 373, 374, 375, 377, 389, 389, 398, 400, 402, 407, 414, 414, 420, 427, 435, 435], "ζ = 1": [17, 17, 38, 38, 52, 52, 73, 73, 82, 82, 101, 101, 103, 103, 114, 114, 120, 120, 123, 123, 147, 147, 160, 160, 175, 175, 187, 187, 220, 220, 340, 340, 354, 354, 363, 363, 368, 368, 373, 373, 376, 376, 390, 390, 399, 399, 404, 404, 415, 415, 422, 422, 436, 436]}, "(0, 0, ζ)": {"ζ = 0": [0, 0, 0, 37, 48, 49, 53, 74, 95, 100, 100, 100, 101, 104, 106, 118, 119, 129, 133, 133, 137, 145, 145, 163, 174, 180, 180, 183, 203, 230, 339, 345, 347, 348, 366, 368, 369, 370, 370, 376, 376, 377, 381, 388, 389, 399, 403, 404, 410, 413, 421, 423, 434, 442], "ζ = 1/2*": [25, 27, 42, 49, 58, 62, 77, 78, 92, 96, 96, 103, 104, 105, 121, 125, 128, 131, 134, 136, 137, 145, 145, 161, 176, 176, 183, 189, 199, 226, 339, 342, 344, 346, 360, 362, 365, 369, 373, 377, 378, 379, 386, 392, 392, 396, 403, 405, 409, 410, 423, 425, 426, 432], "ζ = 1": [36, 36, 52, 52, 57, 57, 90, 90, 94, 94, 100, 100, 103, 103, 120, 120, 134, 134, 135, 135, 144, 144, 162, 162, 170, 170, 189, 189, 212, 212, 341, 341, 342, 342, 355, 355, 365, 365, 378, 378, 381, 381, 398, 398, 405, 405, 408, 408, 409, 409, 413, 413, 423, 423]}}, "density_of_states": {"bin_width_cm-1": 25, "percent_of_modes": [1, 6, 5, 8, 11, 10, 5, 6, 3, 0, 0, 0, 0, 7, 10, 13, 12, 3]}, "mean_frequency_cm-1": 236, "mean_frequency_by_element_cm-1": {"Ge": 209, "S": 250}, "debye_temperature_of_the_mean_frequency_K": 454, "widest_gap_cm-1": 107, "branch_groups": [{"branches": 30, "range_cm-1": [0, 230], "kinetic_energy_percent": {"S": 59, "Ge": 41}}, {"branches": 24, "range_cm-1": [337, 442], "kinetic_energy_percent": {"S": 76, "Ge": 24}}], "zero_point_energy_meV_per_atom": 44.0, "vibrational_free_energy_meV_per_atom": {"50 K": 43, "100 K": 39, "200 K": 23, "298 K": -3, "600 K": -123, "1000 K": -340}, "vibrational_entropy_J_per_K_mol_atoms": {"50 K": 4.0, "100 K": 10.3, "200 K": 21.2, "298 K": 29.4, "600 K": 45.6, "1000 K": 58.0}, "isochoric_heat_capacity_J_per_K_mol_atoms": {"50 K": 6.4, "100 K": 12.2, "200 K": 19.0, "298 K": 21.8, "600 K": 24.1, "1000 K": 24.6}, "isochoric_specific_heat_at_298_K_J_per_g_K": 0.478, "mean_on_site_force_constant_N_per_m": {"Ge": 267, "S": 155}, "rms_displacement_along_one_axis_at_298_K_Å": {"Ge": 0.119, "S": 0.152}, "rms_displacement_along_one_axis_at_0_K_Å": {"Ge": 0.044, "S": 0.061}, "rms_displacement_by_axis_at_298_K_Å": {"Ge": {"a": 0.109, "b": 0.105, "c": 0.139}, "S": {"a": 0.138, "b": 0.14, "c": 0.174}}}, "measured": ["Measured on GeS2 (amorphous): Debye temperature 170 K (low-temperature limit).", "Measured on GeS2 (phase not stated): heat capacity 15.702 cal/(mol K) (298 K).", "Measured on GeS2 (phase not stated): heat capacity 15.702 cal/(mol K), or 21.899 J/(K·mol of atoms) (298 K).", "Measured: standard entropy 87.4 J/(mol K), or 29.1 J/(K·mol of atoms) (orthorhombic, 298 K).", "Measured: standard entropy 87.4 J/(mol K) (orthorhombic, 298 K)."], "structure": {"cell": {"a": 11.762, "b": 22.524, "c": 6.885}, "sites": [["Ge", "8a", 0, 0, 0], ["Ge", "16b", 0.1243, 0.1124, 0.2664], ["S", "16b", 0.0497, 0.4258, 0.3032], ["S", "16b", 0.0595, 0.3716, 0.8175], ["S", "16b", 0.0908, 0.2712, 0.4115]], "relaxed_in": "r²SCAN+rVV10", "starting_structure": "a calculated one from the Materials Project"}, "ground_state": {"method": "r²SCAN+rVV10", "program": "dft", "energy_above_hull_meV_per_atom": 6, "magnetic_order": "none"}, "notes_on_the_results": {"notes": ["For the interpolation, each force constant, apart from the dipoles' part, which is summed by Ewald's method, is shared among its pair's periodic images, with weights that fall as the seventh power of their distance, and the shares are then adjusted to meet Born and Huang's conditions of rotational invariance and zero stress. That leaves the modes at the superlattice's own wavevectors as they were calculated.", "The zone's boundary is listed only where a wave doubles the cell. The softest mode there has 52% of its kinetic energy on S and 48% on Ge. S moves furthest.", "The dispersion's lines are in the reciprocal axes of the conventional cell, and run from Γ up to the wave that doubles the primitive cell. A point with * is interpolated, which is least sure for the lowest branches, and can make a real mode imaginary, or an imaginary one real. At ζ = 0 the longitudinal modes have their shift for that direction.", "The remaining notes are on the crystal's structure and ground state.", "The crystal's relaxation began in space group Pc with 36 atoms in the primitive cell, and ended within 0.03 Å of the higher symmetry of space group Fdd2.", "The crystal lies 6 meV per atom above another structure of this formula, a measured one (COD 1528803) in space group I-42d."]}, "run_times": {"this_property": ["r²SCAN+rVV10 single point (18 atoms, 4×4×4 k-mesh): 64 s on 4 vCPUs (Intel Xeon).", "r²SCAN+rVV10 single point, 124 runs: from 10 s (18 atoms, 4×4×4 k-mesh) to 91 s (36 atoms, 32 k-points) on 16 vCPUs, summing to 78 min.", "r²SCAN DFPT permittivity and Born charges with their ground state (18 atoms, 32 k-points, further k-points of its own for the field's response): 21 s on 16 vCPUs (AMD EPYC).", "phonopy, phonon spectrum and thermal properties from given force constants (18 atoms): 5 s on 4 vCPUs (AMD EPYC).", "phonopy, phonon spectrum and thermal properties from given force constants (18 atoms): 29 s on 1 vCPU (Intel Xeon).", "phonopy, phonon density of states from given force constants (18 atoms): 9 s on 1 vCPU (Intel Xeon).", "phonopy, phonon dispersion from given force constants (18 atoms): 1 s on 1 vCPU (Intel Xeon).", "Together these used 21 vCPU-hours."]}}